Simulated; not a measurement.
{"formula": "Sc6PtSb2", "space_group": "P-62m", "property": "plasma frequency and Fermi velocity", "method": {"name": "r²SCAN", "program": "The DFT code and BoltzTraP2 26.3.1", "known_error": "In our tests on 28 metals, its plasma frequencies missed the measured ones by 13% in the median and were mostly too high, most of all in the magnets Fe and FeSn, at 1.7 and 2.6 times the measured."}, "notes": ["BoltzTraP2 interpolated the bands from 108 irreducible k-points. The sums over the Fermi surface are at 300 K, without spin–orbit coupling. The plasma frequency is Drude's, unscreened. All electrons are taken to have one mean free path λ, which isn't calculated. Correlations that make electrons heavier are left out.", "These are the figures of the magnetic order that is given, and can change much with that order.", "The remaining notes are on the crystal's structure and ground state.", "r²SCAN can give a metal moments that are too large, or that the real one lacks, and can choose the wrong order."], "values": {"plasma_frequency_eV": 2.2, "rms_fermi_velocity_1e5_m_per_s": 2.5, "resistivity_times_mean_free_path_1e-16_ohm_m2": 26.7, "lowest_plasma_frequency_eV": 1.51, "highest_plasma_frequency_eV": 3.15, "resistivity_times_mean_free_path_along_best_axis_1e-16_ohm_m2": 13.4, "resistivity_times_mean_free_path_along_worst_axis_1e-16_ohm_m2": 52.5, "spin_polarisation_of_current_percent": 55}, "structure": {"cell": {"a": 7.725, "c": 3.93}, "sites": [["Sc", "3f", 0.3978, 0, 0], ["Sc", "3g", 0.7573, 0, 0.5], ["Pt", "1a", 0, 0, 0], ["Sb", "2d", "1/3", "2/3", 0.5]], "relaxed_in": "r²SCAN", "starting_structure": "a calculated one from the Open Quantum Materials Database"}, "ground_state": {"method": "r²SCAN", "program": "dft", "energy_above_hull_meV_per_atom": 20, "magnetic_order": "ferromagnetic"}, "notes_on_the_results": {"notes": ["The plasma frequency is 1.51 eV in the ab plane and 3.15 along c, with a root mean square of 2.20.", "The resistivity times λ is 52.5 × 10⁻¹⁶ Ω m² in the ab plane and 13.4 along c, with a harmonic mean of 26.7.", "The mean plasma frequency is 1.94 eV for the majority spin and 1.04 eV for the minority spin, which add in squares. In these sums the two spins have 0.46 and 0.20 states per eV and atom, with root-mean-square velocities of 2.65 and 2.14 × 10⁵ m/s. With one relaxation time, the current's spin polarisation is 55%, in favour of the majority spin."]}, "run_times": {"this_property": ["r²SCAN single point with band energies, 3 runs (9 atoms, 624 k-points, spin-polarised): from 29 s (bands at 108 k-points) to 50 s (bands at 320 k-points) on 16 vCPUs (AMD EPYC), summing to 1.8 min.", "BoltzTraP2, band interpolation and Boltzmann transport, 2 runs (9 atoms, 13 bands): 5 s (49 irreducible k-points) and 5 s (108 irreducible k-points) on 4 vCPUs (AMD EPYC).", "Together these used 30 vCPU-minutes."]}}